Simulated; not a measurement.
{"formula": "LiBaPuS3", "space_group": "Cmcm", "property": "electric field gradients and quadrupole couplings", "method": {"name": "r²SCAN", "program": "dft", "known_error": "In our tests on 74 crystals, none a known magnet or with a U, 83 quadrupole couplings lay typically 10% from the measured ones, but small ones can be far off, and in four salts with nearly degenerate d orbitals Fe's Mössbauer splittings were mostly 1.6 to 3 times too large."}, "notes": ["The gradients are for atoms at rest. Vzz is the tensor's principal value of largest size. A coupling is the size of eQVzz/h, for the isotope's tabulated quadrupole moment Q (Stone, IAEA, INDC(NDS)-0833, 2021). A site's number counts its element's sites in the structure's order.", "Spin–orbit coupling is left out, which can move the gradients at and beside Pu. In our tests it moved some heavy elements' by next to nothing, and Bi's in Bi₂Se₃ by over half.", "The remaining notes are on the crystal's structure and ground state.", "A partly filled 5f shell has several states in r²SCAN, and a calculation can end in one that is up to 0.1 eV per atom above the lowest, with another gap and another ranking of the magnetic orders.", "r²SCAN puts the filled 5f levels of plutonium too high and the empty ones too low, so the real gap may be much wider than r²SCAN's.", "The ground state's two gaps alone don't show whether spin–orbit coupling has inverted the bands.", "With spin–orbit coupling a gap in r²SCAN is usually too narrow, unless the bands are inverted, so it needn't be nearer the real one than the gap without.", "r²SCAN can choose the wrong magnetic order, or give one to a crystal that really has none."], "caution": "The crystal's structure or ground state is in some doubt; see the notes after the results.", "structure": {"cell": {"a": 4.186, "b": 13.483, "c": 10.507}, "sites": [["Li", "4c", 0, 0.4726, 0.25], ["Ba", "4c", 0, 0.7458, 0.25], ["Pu", "4a", 0, 0, 0], ["S", "4c", 0, 0.068, 0.25], ["S", "8f", 0, 0.3692, 0.0652]], "relaxed_in": "r²SCAN", "starting_structure": "a calculated one from the Open Quantum Materials Database"}, "values": {"sites": {"Li": {"Vzz_1e21_V_per_m2": -0.052, "asymmetry": 0.05, "Vzz_axis": "along c", "isotope": "7Li", "quadrupole_coupling_size_MHz": 0.05, "highest_NQR_line_MHz": 0.025}, "Ba": {"Vzz_1e21_V_per_m2": 1.75, "asymmetry": 0.46, "isotope": "137Ba", "quadrupole_coupling_size_MHz": 10.0, "highest_NQR_line_MHz": 5.18}, "Pu": {"Vzz_1e21_V_per_m2": null}, "S1": {"Vzz_1e21_V_per_m2": -0.94, "asymmetry": 0.34, "isotope": "33S", "quadrupole_coupling_size_MHz": 1.58, "highest_NQR_line_MHz": 0.807}, "S2": {"Vzz_1e21_V_per_m2": 0.85, "asymmetry": 0.73, "isotope": "33S", "quadrupole_coupling_size_MHz": 1.43, "highest_NQR_line_MHz": 0.778}}}, "ground_state": {"method": "r²SCAN", "program": "dft", "energy_above_hull_meV_per_atom": 0, "magnetic_order": "antiferromagnetic", "kind_of_order_is_decided_in_this_method": false}, "notes_on_the_results": {"notes": ["In 10²¹ V/m², Vzz comes out as +15.8 (asymmetry 0.17) at Pu. That isn't given as a value, since the f shell may be partly filled, and this calculation can't be relied on for which of its orbitals are filled.", "The gradients are those of the magnetic state, whose order, uneven filling of the orbitals or slight distortion can give a site a gradient or an asymmetry that the structure's symmetry forbids. Where it makes a site's atoms differ, the largest is given. Vzz runs from −0.94 to −0.81 at S1. An NQR line leaves out the hyperfine field of that order, which would split it.", "The remaining notes are on the crystal's structure and ground state.", "The ground state's moments on plutonium are the spins alone, without the orbital moments that spin–orbit coupling brings. The real moments on plutonium, and their order, may be quite different, or they may vanish."]}, "run_times": {"this_property": ["r²SCAN single point with electric field gradients (24 atoms, 96 k-points, spin-polarised): 2.2 min on 16 vCPUs (Intel Xeon)."]}}